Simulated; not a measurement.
{"material": "amorphous SiO₂/largely crystalline HfO₂ with an oxide layer of 50% Ta and 50% Zr, at 10.9×10¹⁴ cations/cm²", "family": "thinner and thicker dipole layers between amorphous silica and largely crystalline hafnia", "design": {"dopant": "Ta", "codopant": "Zr", "share": 50, "cations": 12}, "added_cations_1e14_per_cm2": {"Ta": 5.44, "Zr": 5.44}, "method": "Learned potentials made this structure. NEP89 quenched the two films, and PET-MAD relaxed them, and then, with every mass set to 25 u, melted the middle of the stack at 5000 K, held it at 3200 K for 4.5 ps, cooled it to 1400 K in 9 ps and then to 100 K, and relaxed it. r²SCAN at 500 eV (PAW, Γ point, dipole correction) then relaxed it for up to 12 steps, towards 0.12 eV/Å. Atoms tagged 0 stayed where the potentials put them, and those tagged 2 moved as one body. The undoped stacks' and crystalline oxides' values were calculated beforehand in the DFT code, with the same PAW files. A threshold shift is the vacuum step of a blank, which is the same stack with a layer of HfO₂, less this stack's. The blank's layer has as many cations as this one. What HSE06 adds to the blank is taken from a blank with eight. No cell was tested for whether bonds still join the silica to the hafnia.", "check_against_measurements": "At this dose the method failed its check. With La, Al and Y, mean shifts from the blank were 0.37 V off, where predicting no shift gives 0.29, though the three came out in the measured order. From the stack with no layer, which wasn't the check's zero, they were 0.20 V off. The measured values were interpolated or scaled from other doses, and the other elements and quantities are unchecked at this one. Measured with Ta alone, in other stacks: about +0.1 V from a cap of unknown dose (Sato et al., VLSI Symposium 2008). No measured shift was compared for Zr.", "limits": "There is no silicon channel, gate metal or fixed charge, and the layer was put at the interface by hand. The potentials have no explicit long-range electrostatics. PET-MAD's energies favour large dipoles more than r²SCAN's do, so it probably exaggerates differences between layers. The slab's free faces can set its gap. The melt's height is fixed by an assumed volume for each oxide, which the added thickness mostly repeats.", "note": "This is one small glass. Its step scatters from glass to glass by 0.6 to 1.2 V, depending on the layer, so only the mean of many is a prediction. A state's shares are as the DFT code divides it among the atoms, and another division would give other shares.", "zero_of_the_shifts": "The blank only adds HfO₂ to HfO₂, which should shift nothing, yet its vacuum step lies 0.41 ± 0.05 V from that of the stack with no layer, for an unknown cause. So the zero of these shifts is unsure by about that much, and those from the blank were mostly more negative than the measured ones. This layer's mean shift is negative from the blank and positive from the stack with no layer, so the calculation doesn't show which way it moves a threshold.", "threshold_shift_of_all_cells_V": {"mean": -0.177, "standard_error": 0.065, "cells": 128, "mean_from_the_stack_with_no_layer": 0.232}, "r2SCAN": {"vacuum_step_hafnia_less_silica_eV": -2.094, "slab_gap_eV": 4.014, "highest_filled_state_shares": {"Si": 0.0, "O": 0.96, "Hf": 0.01, "Zr": 0.02, "Ta": 0.01}, "lowest_empty_state_shares": {"Si": 0.0, "O": 0.34, "Hf": 0.03, "Zr": 0.06, "Ta": 0.57}, "threshold_shift_V": 0.59, "largest_force_left_eV_per_angstrom": 0.085, "dopants": {"Ta": {"effective_coordination_number": 4.8, "oxygen_bond_angstrom": 1.921, "share_of_its_oxygens_on_Si": 0.12, "share_of_its_oxygens_on_Hf": 0.46}, "Zr": {"effective_coordination_number": 4.91, "oxygen_bond_angstrom": 2.056, "share_of_its_oxygens_on_Si": 0.15, "share_of_its_oxygens_on_Hf": 0.54}}, "Si_O_Si_bridges": 45, "oxygens_on_one_Si": 6, "O_O_bonds": 0}, "structure_from_the_learned_potentials": {"cell_angstrom": [10.5, 10.5, 31.0], "elements": "Si O Si O O O O O O Si O O Si O O O Si O O O Si O O O Si O O O O O Si O Si Si Si Si Si Si O O O O O Si Si O O O Si O O Si O Si Si O O Si O Si O O O O Si O O O O O Si O O Hf O O O O O O O O Hf Hf O Hf O O Hf O O O O O O O O O Hf Hf Hf Hf Hf Hf Hf O Hf O O O O O Hf Hf Hf Hf O O O Hf O O O Hf O O O Hf O O O O O Hf Hf O O O O Hf O Hf O O O O O O Zr O O O O Ta Ta O Zr O O O O Zr Ta O Ta O O O Zr Zr Zr O Ta O O O Ta O O O O O O", "tags": "001010011000010001111111000001010000111000110110110101100110010001101110211221221112112121212112221212111221111211212211222211222212122112121221111111111111111111111111111111111111111", "positions_angstrom": [[4.132, 8.754, 5.893], [2.688, 8.373, 5.191], [9.711, 9.191, 11.865], [7.721, 10.191, 6.254], [2.434, 5.752, 14.825], [3.812, 10.216, 6.501], [1.936, 1.716, 6.011], [3.858, 3.534, 9.849], [4.218, 9.466, 12.048], [5.612, 3.394, 6.605], [0.353, 2.418, 8.101], [10.269, 0.332, 6.607], [8.254, 7.881, 8.428], [9.24, 2.646, 10.288], [8.756, 3.938, 7.863], [3.432, 5.638, 8.311], [9.342, 2.672, 8.694], [1.815, 2.19, 10.494], [2.588, 7.332, 12.085], [6.119, 3.326, 11.076], [3.926, 8.01, 11.354], [5.918, 5.48, 9.718], [8.091, 1.832, 12.504], [1.44, 6.3, 9.986], [0.407, 1.832, 6.563], [3.043, 1.366, 8.28], [9.001, 9.326, 8.411], [4.945, 4.82, 6.181], [0.233, 7.231, 5.512], [0.379, 8.461, 11.002], [9.237, 6.753, 5.951], [3.486, 7.935, 9.769], [8.638, 3.799, 6.236], [2.546, 6.866, 8.936], [3.883, 5.871, 6.756], [1.753, 7.31, 6.038], [1.095, 7.044, 11.402], [5.711, 3.135, 12.665], [4.189, 1.0, 10.482], [9.83, 2.774, 5.735], [2.514, 5.866, 5.861], [5.71, 3.415, 8.209], [0.092, 1.592, 12.261], [1.593, 2.085, 12.093], [7.04, 8.724, 6.035], [6.875, 1.522, 15.183], [10.392, 9.681, 13.236], [8.46, 1.379, 8.216], [5.427, 3.938, 9.727], [9.085, 10.428, 11.01], [4.424, 7.41, 6.781], [8.833, 6.537, 12.674], [5.634, 8.903, 5.231], [6.644, 6.525, 10.721], [9.231, 1.49, 11.43], [9.16, 6.843, 7.574], [8.917, 5.226, 5.523], [3.224, 2.052, 9.719], [7.696, 7.44, 9.858], [3.354, 1.25, 6.712], [6.888, 8.104, 7.556], [10.431, 6.248, 12.254], [7.098, 3.296, 5.939], [4.581, 2.198, 6.2], [8.854, 0.055, 7.366], [2.695, 1.022, 12.666], [5.283, 1.514, 12.79], [1.863, 7.658, 7.658], [7.667, 5.817, 11.769], [5.395, 7.283, 11.466], [4.152, 0.596, 12.046], [8.114, 7.74, 5.288], [9.157, 1.492, 25.755], [5.727, 1.666, 16.811], [8.066, 5.102, 22.216], [6.348, 1.49, 25.805], [9.158, 4.994, 25.752], [8.11, 8.464, 21.998], [1.418, 3.241, 23.993], [3.913, 8.491, 25.756], [5.813, 7.22, 21.138], [0.211, 8.455, 22.068], [1.594, 8.48, 20.609], [10.452, 10.239, 25.382], [0.612, 7.109, 17.378], [4.098, 3.318, 21.564], [3.908, 1.497, 25.751], [5.796, 10.017, 20.724], [7.785, 1.492, 24.282], [5.704, 8.347, 18.563], [3.949, 6.74, 23.796], [5.299, 4.896, 21.962], [9.164, 8.493, 25.755], [3.208, 5.448, 17.343], [5.256, 1.63, 21.912], [3.905, 4.994, 25.756], [6.347, 4.99, 25.806], [3.943, 3.248, 23.796], [6.787, 4.916, 20.56], [5.202, 6.741, 25.382], [6.958, 8.433, 20.062], [2.537, 4.992, 24.28], [9.599, 3.178, 21.7], [9.405, 6.727, 21.725], [4.065, 6.578, 21.72], [6.668, 3.242, 23.992], [10.455, 6.741, 25.377], [8.504, 5.628, 17.168], [8.545, 8.327, 18.45], [8.066, 1.399, 22.139], [0.071, 5.053, 21.748], [9.194, 3.24, 23.798], [1.417, 5.044, 20.174], [1.435, 1.208, 20.25], [7.785, 4.992, 24.281], [4.14, 10.404, 21.714], [9.197, 10.24, 23.798], [1.098, 4.992, 25.803], [0.199, 6.963, 20.002], [9.42, 10.158, 21.661], [1.098, 1.49, 25.809], [6.354, 8.493, 25.807], [6.671, 10.24, 23.99], [5.197, 3.242, 25.38], [5.656, 5.586, 19.003], [2.839, 10.116, 20.199], [6.673, 6.743, 23.995], [5.205, 10.24, 25.38], [1.421, 10.242, 23.993], [3.948, 10.238, 23.799], [1.169, 8.192, 15.072], [9.198, 6.743, 23.795], [3.21, 4.069, 19.782], [2.54, 8.492, 24.282], [2.534, 1.492, 24.282], [2.768, 1.573, 21.906], [2.73, 4.936, 22.132], [1.424, 6.743, 23.988], [0.293, 10.018, 20.03], [10.448, 3.24, 25.382], [0.048, 1.324, 21.846], [7.79, 8.492, 24.283], [1.105, 8.49, 25.805], [3.067, 8.485, 22.147], [6.837, 1.387, 18.431], [3.497, 8.136, 16.512], [1.864, 0.346, 15.498], [9.68, 1.131, 14.857], [8.49, 10.47, 17.859], [8.598, 8.129, 12.365], [0.734, 3.116, 20.377], [8.901, 3.683, 15.512], [1.652, 3.427, 12.962], [2.134, 6.993, 16.174], [9.518, 6.69, 18.311], [8.498, 6.119, 14.185], [2.928, 3.886, 14.359], [8.179, 10.331, 19.992], [9.855, 9.644, 16.593], [9.444, 1.781, 17.769], [0.116, 4.816, 18.53], [10.229, 3.373, 17.078], [8.286, 2.252, 14.356], [4.114, 2.463, 17.941], [4.493, 4.402, 18.162], [6.202, 6.938, 15.855], [3.913, 2.466, 15.419], [2.713, 6.792, 20.202], [5.476, 8.636, 16.719], [7.234, 5.304, 15.532], [6.781, 1.524, 20.488], [8.137, 3.294, 20.339], [2.757, 1.518, 16.717], [8.217, 6.417, 20.004], [6.842, 3.71, 13.756], [6.933, 10.052, 16.674], [0.315, 9.934, 15.052], [1.682, 1.435, 18.269], [4.301, 0.215, 16.76], [1.497, 3.072, 16.133], [4.414, 4.025, 13.053], [5.601, 3.239, 20.054], [5.896, 3.934, 16.776]]}, "structure_after_r2SCAN": {"cell_angstrom": [10.5, 10.5, 31.0], "elements": "Si O Si O O O O O O Si O O Si O O O Si O O O Si O O O Si O O O O O Si O Si Si Si Si Si Si O O O O O Si Si O O O Si O O Si O Si Si O O Si O Si O O O O Si O O O O O Si O O Hf O O O O O O O O Hf Hf O Hf O O Hf O O O O O O O O O Hf Hf Hf Hf Hf Hf Hf O Hf O O O O O Hf Hf Hf Hf O O O Hf O O O Hf O O O Hf O O O O O Hf Hf O O O O Hf O Hf O O O O O O Zr O O O O Ta Ta O Zr O O O O Zr Ta O Ta O O O Zr Zr Zr O Ta O O O Ta O O O O O O", "tags": "001010011000010001111111000001010000111000110110110101100110010001101110211221221112112121212112221212111221111211212211222211222212122112121221111111111111111111111111111111111111111", "positions_angstrom": [[4.132, 8.754, 5.893], [2.688, 8.373, 5.191], [9.794, 9.133, 11.886], [7.721, 10.191, 6.254], [2.521, 5.555, 14.876], [3.812, 10.216, 6.501], [1.936, 1.716, 6.011], [3.9, 3.499, 9.893], [4.22, 9.417, 12.06], [5.612, 3.394, 6.605], [0.353, 2.418, 8.101], [10.269, 0.332, 6.607], [8.254, 7.881, 8.428], [9.266, 2.601, 10.297], [8.756, 3.938, 7.863], [3.432, 5.638, 8.311], [9.342, 2.672, 8.694], [1.85, 2.163, 10.517], [2.625, 7.251, 12.088], [6.179, 3.254, 11.094], [3.945, 7.962, 11.358], [5.96, 5.428, 9.761], [8.155, 1.711, 12.535], [1.455, 6.255, 9.974], [0.407, 1.832, 6.563], [3.043, 1.366, 8.28], [9.001, 9.326, 8.411], [4.945, 4.82, 6.181], [0.233, 7.231, 5.512], [0.435, 8.397, 11.006], [9.237, 6.753, 5.951], [3.489, 7.92, 9.78], [8.638, 3.799, 6.236], [2.546, 6.866, 8.936], [3.883, 5.871, 6.756], [1.753, 7.31, 6.038], [1.135, 6.973, 11.403], [5.817, 3.021, 12.691], [4.205, 0.959, 10.488], [9.83, 2.774, 5.735], [2.514, 5.866, 5.861], [5.71, 3.415, 8.209], [0.138, 1.591, 12.298], [1.648, 2.062, 12.115], [7.04, 8.724, 6.035], [7.041, 1.333, 15.212], [10.521, 9.6, 13.245], [8.46, 1.379, 8.216], [5.47, 3.89, 9.751], [9.195, 10.375, 11.024], [4.424, 7.41, 6.781], [8.886, 6.479, 12.688], [5.634, 8.903, 5.231], [6.678, 6.501, 10.734], [9.294, 1.442, 11.437], [9.16, 6.843, 7.574], [8.917, 5.226, 5.523], [3.251, 2.025, 9.728], [7.712, 7.424, 9.863], [3.354, 1.25, 6.712], [6.888, 8.104, 7.556], [10.468, 6.178, 12.245], [7.098, 3.296, 5.939], [4.581, 2.198, 6.2], [8.854, 0.055, 7.366], [2.758, 1.008, 12.694], [5.37, 1.405, 12.789], [1.863, 7.658, 7.658], [7.702, 5.792, 11.782], [5.423, 7.256, 11.469], [4.196, 0.543, 12.049], [8.114, 7.74, 5.288], [9.32, 1.203, 25.82], [5.887, 1.44, 16.846], [8.22, 4.819, 22.278], [6.511, 1.201, 25.87], [9.321, 4.705, 25.817], [8.262, 8.18, 22.049], [1.581, 2.952, 24.058], [4.076, 8.202, 25.821], [5.973, 6.889, 21.176], [0.364, 8.178, 22.139], [1.736, 8.199, 20.677], [10.615, 9.95, 25.446], [0.752, 6.888, 17.464], [4.237, 3.038, 21.616], [4.071, 1.208, 25.816], [5.929, 9.717, 20.802], [7.948, 1.202, 24.347], [5.853, 8.097, 18.6], [4.112, 6.451, 23.861], [5.433, 4.608, 22.038], [9.327, 8.204, 25.82], [3.351, 5.214, 17.382], [5.396, 1.344, 21.97], [4.068, 4.705, 25.821], [6.51, 4.701, 25.871], [4.106, 2.959, 23.861], [6.911, 4.647, 20.632], [5.365, 6.452, 25.447], [7.084, 8.157, 20.112], [2.7, 4.703, 24.345], [9.739, 2.905, 21.756], [9.554, 6.445, 21.783], [4.209, 6.292, 21.782], [6.831, 2.952, 24.057], [10.618, 6.452, 25.442], [8.564, 5.567, 17.161], [8.7, 8.108, 18.562], [8.213, 1.118, 22.214], [0.222, 4.77, 21.8], [9.357, 2.951, 23.863], [1.539, 4.765, 20.207], [1.568, 0.932, 20.296], [7.948, 4.702, 24.346], [4.276, 10.13, 21.772], [9.36, 9.951, 23.863], [1.262, 4.703, 25.868], [0.349, 6.682, 20.077], [9.561, 9.888, 21.718], [1.261, 1.201, 25.874], [6.517, 8.204, 25.872], [6.834, 9.951, 24.054], [5.36, 2.952, 25.444], [5.809, 5.311, 19.058], [2.979, 9.843, 20.264], [6.836, 6.454, 24.06], [5.368, 9.95, 25.445], [1.584, 9.953, 24.058], [4.111, 9.949, 23.864], [1.257, 7.998, 15.11], [9.361, 6.454, 23.86], [3.346, 3.804, 19.833], [2.703, 8.203, 24.347], [2.697, 1.203, 24.347], [2.905, 1.302, 21.962], [2.877, 4.653, 22.192], [1.587, 6.454, 24.052], [0.43, 9.742, 20.093], [10.611, 2.951, 25.447], [0.194, 1.053, 21.903], [7.953, 8.202, 24.348], [1.268, 8.201, 25.87], [3.221, 8.202, 22.21], [6.98, 1.161, 18.485], [3.595, 7.933, 16.572], [1.966, 0.11, 15.587], [9.84, 1.012, 14.928], [8.599, 10.216, 17.917], [8.673, 8.083, 12.41], [0.846, 2.842, 20.4], [9.011, 3.518, 15.605], [1.743, 3.384, 13.012], [2.226, 6.806, 16.213], [9.635, 6.445, 18.371], [8.579, 6.01, 14.192], [3.044, 3.699, 14.431], [8.309, 10.092, 20.065], [9.87, 9.386, 16.558], [9.619, 1.483, 17.844], [0.181, 4.557, 18.549], [10.372, 3.077, 17.116], [8.428, 2.107, 14.391], [4.28, 2.221, 17.981], [4.633, 4.162, 18.19], [6.254, 6.737, 15.855], [4.041, 2.237, 15.455], [2.854, 6.51, 20.273], [5.574, 8.434, 16.758], [7.337, 5.145, 15.53], [6.926, 1.257, 20.555], [8.274, 3.009, 20.408], [2.915, 1.286, 16.754], [8.371, 6.125, 20.052], [6.957, 3.566, 13.797], [7.035, 9.847, 16.724], [0.406, 9.743, 15.085], [1.868, 1.195, 18.334], [4.45, -0.012, 16.782], [1.637, 2.83, 16.182], [4.525, 3.897, 13.135], [5.74, 2.968, 20.134], [6.026, 3.711, 16.805]]}, "run_times": ["melt and quench of 2 cells with the learned potential PET-MAD, 64 runs (183 atoms): 2,191 to 5,471 s each on 4 vCPUs (AMD EPYC, Intel Xeon).", "r²SCAN relaxation, 128 runs (183 atoms): 156 to 1,100 s each on 16 vCPUs (AMD EPYC, Intel Xeon).", "HSE06 single point, 4 runs (183 atoms): 549 to 808 s each on 16 vCPUs (AMD EPYC)."]}